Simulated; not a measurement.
{"formula": "Bi3PdO7", "space_group": "C222_1", "property": "surface energy and work function", "of": {"face": "(1 1 0)", "terminations": ["2 O, with O at 0.14 Å beneath it as cut", "2 O, with 2 O at 0.25 Å and 2 Bi at 0.92 Å beneath it as cut"]}, "method": {"name": "r²SCAN on a slab", "program": "dft", "known_error": "In our r²SCAN tests, work functions were 0.2 eV too low on average and up to 0.7 (37 faces of 16 crystals), and five elements' mean surface energies within 21% of measurement; compounds' are untested."}, "notes": ["The surface stress is rough: in our test on one face of a metal, it went from 0.8 to 1.9 N/m with the mesh and the thickness.", "The cut breaks 8.1 Bi–O (2.23 to 2.50 Å) and 4.1 Pd–O (2.00 to 2.03 Å) bonds per nm², for the two new faces together.", "The slab's two sides differ, so its energy and stress are their means, and any pair of numbers is in the order of the terminations.", "The slab is bare and stoichiometric. A learned potential (PET-OMat) chose its cut and starting positions, from which r²SCAN relaxed it, with its middle held. A reconstruction may have been missed, and no other thickness was tried.", "The values leave out spin–orbit coupling."], "caution": "Some of these results are doubtful; see the notes after them.", "values": {"mean_surface_energy_J_per_m2": 0.57, "work_function_eV": [4.73, 6.1], "mean_tensile_surface_stress_averaged_over_directions_N_per_m": 1.0, "outer_atoms_move_out_from_slab_middle_A": [{"O": {"least": -0.33, "greatest": -0.1}}, {"O": {"least": -0.4, "greatest": 0.01}}]}, "structure": {"cell": {"a": 7.778, "b": 10.531, "c": 7.53}, "sites": [["Bi", "4a", 0.0348, 0, 0], ["Bi", "8c", 0.2335, 0.2683, 0.7585], ["Pd", "4a", 0.4986, 0, 0], ["O", "4b", 0, 0.1368, 0.25], ["O", "4b", 0, 0.5684, 0.25], ["O", "4b", 0, 0.8546, 0.25], ["O", "8c", 0.1822, 0.369, 0.0334], ["O", "8c", 0.2013, 0.3777, 0.4699]], "relaxed_in": "r²SCAN", "starting_structure": "a calculated one from the Alexandria database", "slab": {"atoms": 44, "thickness_A": 12.5, "surface_cell": {"a": 6.55, "b": 7.53, "gamma": 90.0}}}, "ground_state": {"method": "r²SCAN", "program": "dft", "energy_above_hull_meV_per_atom": 62, "magnetic_order": "none"}, "notes_on_the_results": {"notes": ["Relaxed in a learned potential, the crystal itself gains a little by distorting, which may have lowered this surface energy by up to 0.03 J/m²."]}, "run_times": {"this_property": ["The learned potential PET-OMat, first guess at the structure, which DFT may not use (22 atoms): 8 s on 4 vCPUs (Intel Xeon).", "The learned potential PET-OMat, screening and relaxations of candidate slabs, 4 runs: from 1.9 min (at most 112 atoms, 1 face) to 12 min (at most 112 atoms, 13 faces) on 16 vCPUs (AMD EPYC), summing to 22 min.", "r²SCAN relaxation in a fixed cell, 4 runs (cell with vacuum): from 96 s (44 atoms, 36 k-points, 6 steps) to 3.7 min (66 atoms, 24 k-points, 10 steps) on 16 vCPUs (AMD EPYC), summing to 11 min.", "r²SCAN single point, 7 runs: from 41 s (22 atoms, 9×9×9 k-mesh) to 3.0 min (66 atoms, 54 k-points, cell with vacuum) on 16 vCPUs (AMD EPYC), summing to 13 min.", "Together these used 12 vCPU-hours.", "These runs were for 4 cuts of its faces together."]}}